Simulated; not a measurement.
{"formula": "AgIn4AlSe8", "space_group": "P-42m", "property": "infrared spectrum", "method": {"name": "r²SCAN+rVV10, from the harmonic vibrations at Γ and the Born charges, with the response to a field in r²SCAN", "program": "dft", "known_error": "In our tests of r²SCAN on 200 measured infrared and Raman lines of 41 crystals, half of the frequencies were within 1.6% and nine in ten within 7%, soft ones worst, but no intensity was compared with a measurement."}, "notes": ["By symmetry, the optical modes are 5A1 + 3B1, seen in Raman spectra alone; 6B2 + 11E, seen in both Raman and infrared spectra; and 3A2, seen in neither.", "Only a few kinds of bond are examined in naming a mode's motion, so it may also stretch others.", "The lines are at their harmonic, transverse frequencies. Stability away from Γ wasn't calculated. Intensities are areas, averaged over directions and for a mole of the formula as it's written. A relative one has the largest as 100, and is null where symmetry forbids the line. Brackets give the direction of the field that is absorbed. Only the main shares of the kinetic energy are given.", "The remaining notes are on the crystal's structure and ground state.", "r²SCAN+rVV10 puts Cu's and Ag's filled d levels too high, so such a compound's gap is typically 0.6 to 1.1 eV too narrow, and can close."], "caution": "Some of these results are doubtful; see the notes after them.", "structure": {"cell": {"a": 5.8, "c": 11.512}, "sites": [["Ag", "1a", 0, 0, 0], ["In", "4m", 0, 0.5, 0.2527], ["Al", "1b", 0.5, 0.5, 0.5], ["Se", "4n", 0.2423, 0.2423, 0.3992], ["Se", "4n", 0.2727, 0.2727, 0.8792]], "relaxed_in": "r²SCAN+rVV10", "starting_structure": "a calculated one, made by putting other elements into a structure from the Materials Project or the Crystallography Open Database and relaxing it with the learned potential PET-OMat"}, "values": {"infrared_active_lines": 17, "strongest_line_cm-1": 220, "its_intensity_km_per_mol": 605, "total_intensity_km_per_mol": 2695, "highest_polar_longitudinal_frequency_cm-1": 370, "lines": [{"frequency_cm-1": 33, "symmetry": "E (⊥ c)", "relative_intensity": 2, "raman_active": true, "kinetic_energy": "Ag 47%, Se 40%"}, {"frequency_cm-1": 43, "symmetry": "E (⊥ c)", "relative_intensity": 0, "raman_active": true, "kinetic_energy": "In 67%, Se 33%"}, {"frequency_cm-1": 45, "symmetry": "B2 (∥ c)", "relative_intensity": 2, "raman_active": true, "kinetic_energy": "Ag 66%, Se 31%"}, {"frequency_cm-1": 51, "symmetry": "A2", "relative_intensity": null, "raman_active": false, "kinetic_energy": "In 66%, Se 34%"}, {"frequency_cm-1": 63, "symmetry": "B1", "relative_intensity": null, "raman_active": true, "kinetic_energy": "In 72%, Se 28%"}, {"frequency_cm-1": 64, "symmetry": "A1", "relative_intensity": null, "raman_active": true, "kinetic_energy": "Se 55%, In 45%"}, {"frequency_cm-1": 72, "symmetry": "E (⊥ c)", "relative_intensity": 7, "raman_active": true, "kinetic_energy": "Se 58%, In 35%"}, {"frequency_cm-1": 80, "symmetry": "E (⊥ c)", "relative_intensity": 5, "raman_active": true, "kinetic_energy": "Se 62%, In 37%"}, {"frequency_cm-1": 86, "symmetry": "E (⊥ c)", "relative_intensity": 2, "raman_active": true, "kinetic_energy": "Se 48%, In 44%"}, {"frequency_cm-1": 121, "symmetry": "B2 (∥ c)", "relative_intensity": 2, "raman_active": true, "kinetic_energy": "Se 87%"}, {"frequency_cm-1": 128, "symmetry": "A1", "relative_intensity": null, "raman_active": true, "kinetic_energy": "Se 99%"}, {"frequency_cm-1": 139, "symmetry": "B2 (∥ c)", "relative_intensity": 2, "raman_active": true, "kinetic_energy": "Se 84%"}, {"frequency_cm-1": 140, "symmetry": "E (⊥ c)", "relative_intensity": 28, "raman_active": true, "kinetic_energy": "Se 50%, Ag 39%"}, {"frequency_cm-1": 159, "symmetry": "A1", "relative_intensity": null, "raman_active": true, "kinetic_energy": "Se 97%"}, {"frequency_cm-1": 161, "symmetry": "B2 (∥ c)", "relative_intensity": 0, "raman_active": true, "kinetic_energy": "Se 86%"}, {"frequency_cm-1": 173, "symmetry": "E (⊥ c)", "relative_intensity": 41, "raman_active": true, "kinetic_energy": "Se 64%, In 36%", "motion": "stretches In–Se"}, {"frequency_cm-1": 174, "symmetry": "A2", "relative_intensity": null, "raman_active": false, "kinetic_energy": "Se 93%", "motion": "stretches In–Se"}, {"frequency_cm-1": 188, "symmetry": "E (⊥ c)", "relative_intensity": 25, "raman_active": true, "kinetic_energy": "Se 69%, In 31%", "motion": "stretches In–Se"}, {"frequency_cm-1": 191, "symmetry": "B1", "relative_intensity": null, "raman_active": true, "kinetic_energy": "Se 98%", "motion": "stretches In–Se"}, {"frequency_cm-1": 192, "symmetry": "A1", "relative_intensity": null, "raman_active": true, "kinetic_energy": "Se 97%"}, {"frequency_cm-1": 211, "symmetry": "E (⊥ c)", "relative_intensity": 12, "raman_active": true, "kinetic_energy": "In 50%, Se 49%", "motion": "stretches In–Se"}, {"frequency_cm-1": 214, "symmetry": "B2 (∥ c)", "relative_intensity": 80, "raman_active": true, "kinetic_energy": "In 57%, Se 43%", "motion": "stretches In–Se"}, {"frequency_cm-1": 220, "symmetry": "E (⊥ c)", "relative_intensity": 100, "raman_active": true, "kinetic_energy": "Se 61%, In 38%", "motion": "stretches In–Se"}, {"frequency_cm-1": 220, "symmetry": "A2", "relative_intensity": null, "raman_active": false, "kinetic_energy": "Se 72%, In 28%", "motion": "stretches In–Se"}, {"frequency_cm-1": 227, "symmetry": "B1", "relative_intensity": null, "raman_active": true, "kinetic_energy": "Se 73%, In 27%", "motion": "stretches In–Se"}, {"frequency_cm-1": 239, "symmetry": "A1", "relative_intensity": null, "raman_active": true, "kinetic_energy": "Se 52%, In 48%", "motion": "stretches In–Se"}, {"frequency_cm-1": 314, "symmetry": "B2 (∥ c)", "relative_intensity": 56, "raman_active": true, "kinetic_energy": "Al 82%, Se 18%", "motion": "stretches Al–Se"}, {"frequency_cm-1": 362, "symmetry": "E (⊥ c)", "relative_intensity": 82, "raman_active": true, "kinetic_energy": "Al 84%", "motion": "stretches Al–Se"}]}, "ground_state": {"method": "r²SCAN+rVV10", "program": "dft", "energy_above_hull_meV_per_atom": 12, "magnetic_order": "none"}, "notes_on_the_results": {"notes": ["The second strongest line, at 362 cm⁻¹, is 82% as strong as the strongest, so a small error could make them change places.", "The Born charges, as means over directions and each element's atoms, are 1.09 for Ag, 2.84 for In, 2.42 for Al and −1.86 for Se. A line's dipole needn't follow from the mean Born charges, since their principal values run from −2.66 to −0.89 for Se."]}, "run_times": {"this_property": ["r²SCAN+rVV10 finite-difference Γ-point phonons with their ground state (14 atoms, 64 k-points): 1.9 min on 16 vCPUs (AMD EPYC).", "r²SCAN DFPT permittivity and Born charges with their ground state (14 atoms, 64 k-points, 216-point k-mesh for the density and further k-points of its own for the field's response): 2.0 min on 16 vCPUs (AMD EPYC).", "Together these used 64 vCPU-minutes."]}}